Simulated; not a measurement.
{"formula": "La2Pd4GaAl3", "space_group": "P-4m2", "property": "electric field gradients and quadrupole couplings", "method": {"name": "r²SCAN", "program": "our DFT code", "known_error": "In our tests on 74 crystals, 83 quadrupole couplings of various elements lay typically 10% from the measured ones, and within 25% four times in five, though small ones can be far off."}, "notes": ["The gradients are for atoms at rest. Vzz is the tensor's principal value of largest size. A coupling is the size of eQVzz/h, for the isotope's tabulated quadrupole moment Q (Stone, IAEA, INDC(NDS)-0833, 2021). A site's number counts its element's sites in the structure's order."], "caution": "Some of these results are doubtful; see the notes after them.", "structure": {"cell": {"a": 4.437, "c": 10.005}, "sites": [["La", "2g", 0, 0.5, 0.25], ["Pd", "1a", 0, 0, 0], ["Pd", "1b", 0.5, 0.5, 0], ["Pd", "2g", 0, 0.5, 0.6303], ["Ga", "1c", 0.5, 0.5, 0.5], ["Al", "1d", 0, 0, 0.5], ["Al", "2g", 0, 0.5, 0.8805]], "relaxed_in": "r²SCAN", "starting_structure": "a calculated one from the Materials Project"}, "values": {"sites": {"La": {"Vzz_1e21_V_per_m2": 3.84, "asymmetry": 0.26, "isotope": "139La", "quadrupole_coupling_size_MHz": 19.1, "highest_NQR_line_MHz": 4.07}, "Pd1": {"Vzz_1e21_V_per_m2": 7.76, "asymmetry": 0.0, "isotope": "105Pd", "quadrupole_coupling_size_MHz": 124, "highest_NQR_line_MHz": 37.1}, "Pd2": {"Vzz_1e21_V_per_m2": 7.77, "asymmetry": 0.0, "isotope": "105Pd", "quadrupole_coupling_size_MHz": 124, "highest_NQR_line_MHz": 37.2}, "Pd3": {"Vzz_1e21_V_per_m2": 0.79, "asymmetry": 0.95, "isotope": "105Pd", "quadrupole_coupling_size_MHz": 12.6, "highest_NQR_line_MHz": 3.35}, "Ga": {"Vzz_1e21_V_per_m2": -0.7, "asymmetry": 0.0, "isotope": "69Ga", "quadrupole_coupling_size_MHz": 2.9, "highest_NQR_line_MHz": 1.45}, "Al1": {"Vzz_1e21_V_per_m2": -0.69, "asymmetry": 0.0, "Vzz_axis": "along c", "isotope": "27Al", "quadrupole_coupling_size_MHz": 2.46, "highest_NQR_line_MHz": 0.739}, "Al2": {"Vzz_1e21_V_per_m2": -0.75, "asymmetry": 0.04, "Vzz_axis": "along c (towards a neighbouring Pd)", "isotope": "27Al", "quadrupole_coupling_size_MHz": 2.65, "highest_NQR_line_MHz": 0.795}}}, "ground_state": {"method": "r²SCAN", "program": "our DFT code", "energy_above_hull_meV_per_atom": 15, "magnetic_order": "none"}, "notes_on_the_results": {"notes": ["By Löwdin's projections, Al1's p orbital along the axis of Vzz holds 0.76 electrons, and the two across it 0.69 each on average; Al2's p orbital along the axis of Vzz holds 0.77 electrons, and the two across it 0.73 each on average. These counts move charge from anions to cations, so they compare only between sites with like neighbours, and to about 0.03 electron. In our tests an imbalance of under 0.2 electron followed the gradient poorly.", "The gradient at Pd1, Pd2 and Pd3 is what is left of large parts that cancel. In our repeats of gradients over 0.3 × 10²¹ V/m² that passed our other checks, our DFT code's and VASP's sizes differed by over a quarter at 3 of 36 sites of Pd and 12 of 55 of Pt.", "At La, Pd1, Pd2, Pd3 and Ga, a coarser mesh of k-points may change the gradient by up to a quarter, or by 0.04 × 10²¹ V/m² where it is small.", "Where the asymmetry is near 1, Vzz's sign and axis say little."]}, "run_times": {"this_property": ["Our DFT code, r²SCAN single point with electric field gradients, 2 runs (10 atoms): 16 s (968 k-points) and 31 s (2,028 k-points) on 16 vCPUs (AMD EPYC).", "Our DFT code, r²SCAN single point (10 atoms, 432 k-points): 41 s on 4 vCPUs (AMD EPYC).", "Together these used 15 vCPU-minutes."]}}